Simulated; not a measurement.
{"reaction": "BMe(OMe)2 → BMe(OMe) + OMe", "what": "Loss of OMe from dimethoxy(methyl)borane as a radical, in the gas", "ligands": {"Me": "methyl", "OMe": "methoxo"}, "about": "Each species is calculated as one uncharged molecule in vacuum, in its lowest form found, whatever its form in a real solid, liquid or vapour. Molecules are chosen to fill series, and some have never been made.", "series": ["Loss of OMe from MMe(OMe)2 as a radical, in the gas", "Loss of X from BMeX2 as a radical, in the gas", "Loss of OMe from B(OMe)ₙMe₃₋ₙ as a radical, in the gas"], "method": {"program": "The DFT code, in Gaussian basis sets, with all electrons and scalar relativity (X2C).", "structures": "Shapes, conformers and spins were searched with the learned potential OrbMol-v2. The lowest few of each spin were then relaxed in PBE0-D3(BJ), which also gave the harmonic vibrations. That used x2c-TZVPPall on C and H, and the energies' basis on other atoms.", "energies": "Single points on those structures, each with a search for lower electronic states, in x2c-TZVPPall (quadruple zeta from K on) with added diffuse functions, and with no counterpoise correction. Open shells are unrestricted, and so is a singlet where that lowers it. Each species has the spin that is lowest in ωB97M-V, which is the main method. ωB97M(2) is a double hybrid.", "CCSD(T)": "On restricted Hartree–Fock orbitals, in x2c-TZVPPall, plus MP2's change on going to x2c-QZVPPall with added diffuse functions. Hf to Hg instead have cc-pwCVTZ-PP and cc-pwCVQZ-PP, with core potentials. The valence is correlated, with any shells just under it, and the rest is frozen. It isn't extrapolated to a complete basis.", "thermal_terms": "An ideal gas at 1 bar, of rigid rotors with PBE0-D3(BJ)'s unscaled harmonic vibrations. The entropy of modes under about 100 cm⁻¹ is damped by Grimme's formula. Only one conformer counts, so entropies and free energies of floppy molecules are rough. All the methods share these terms, and the spin–orbit shift.", "charges_and_bond_orders": "Intrinsic charges and spin populations come from the DFT code's own form of intrinsic atomic orbitals, and bond orders are Wiberg–Mayer indices in similar orbitals.", "spin_orbit_coupling": "Only degenerate radicals' first-order lowering is counted, from their PBE0 orbitals, or for a free atom from the DFT code's built-in PBE atom."}, "check_against_measurements": "This reaction counts as unchecked, as the check had too few cases like it. On 36 measured main-group bond enthalpies (nearly all to H, halogens or alkyls, and none of them to Ga or In), ωB97M-V is off by a mean of 10 kJ/mol (3.1%), and passes the marks that were set beforehand.", "check_of_the_search": "Of 139 random reactions that were searched again, with 2.5 times the effort and other random starts, 0 of 263 species and 2 of 32 saddles came out over 4 kJ/mol lower. The largest fall in a barrier was 41 kJ/mol (13%). The reaction enthalpies moved by a mean of 0.1 kJ/mol (0.04%). That leaves out 1 whose repeat hadn't ended.", "products_less_reactants": {"enthalpy_at_298_K_kJ_per_mol": {"ωB97M-V": 560.9, "PBE0-D3(BJ)": 533.4, "r²SCAN-D4": 524.1, "ωB97M(2)": 562.0, "CCSD(T)": 563.0}, "agreement": "The 5 values agree on its sign. They span 39 kJ/mol, or 7% of ωB97M-V's.", "its_parts_kJ_per_mol": {"ωB97M-V electronic energy": 581.5, "spin–orbit shift": -0.8, "PBE0-D3(BJ) zero-point energy": -24.2, "heating to 298 K": 4.3}, "PBE0-D3(BJ)_entropy_at_298_K_J_per_mol_K": 180, "ωB97M-V_Gibbs_energy_at_1_bar_kJ_per_mol": {"298 K": 507, "500 K": 470, "700 K": 433}, "D3(BJ)_dispersion's_part_of_PBE0's_value_kJ_per_mol": 7.3}, "the_broken_bond_in_PBE0-D3(BJ)": {"ligand": "OMe", "distances_Å": {"B–O": 1.367}, "bond_order": 1.11, "relaxed_force_constant_N_per_m": 589, "ligand's_intrinsic_charge_e": -0.22, "ligand's_Bader_charge_e": -0.79, "electronic_energy_to_part_the_unrelaxed_fragments_kJ_per_mol": 565, "their_relaxation_afterwards_kJ_per_mol": {"the rest": -6, "the ligand": -5}}, "ceilings_on_the_rate": {"method": "A rough ceiling, as no path was searched: the equilibrium constant, times the rate at which the two products would rejoin if every collision of hard spheres 5 Å across did so, and at most kT/h. A barrier to rejoining, a change of spin or the need to line up makes the real rate lower, perhaps by powers of ten. It's the forward rate alone, in the high-pressure limit, so a small molecule at a reactor's pressure can be far slower, and a surface far faster. The rates aren't checked against measurements, and an error of 10 kJ/mol changes one 8-fold at 300 °C. The methods share their entropies, whose error can be tenfold too, and isn't in the spread.", "200 °C": {"log10_of_the_rate_per_s": {"ωB97M-V": -42.5, "PBE0-D3(BJ)": -39.5, "r²SCAN-D4": -38.4, "ωB97M(2)": -42.6, "CCSD(T)": -42.7}, "spread_across_methods_in_powers_of_ten": 4.3, "in_ωB97M-V": {"set_by": "the products' parting", "ΔH_kJ_per_mol": 561, "log10_of_the_prefactor_of_exp(−ΔH/RT)_per_s": 19.4}}, "300 °C": {"log10_of_the_rate_per_s": {"ωB97M-V": -31.7, "PBE0-D3(BJ)": -29.2, "r²SCAN-D4": -28.3, "ωB97M(2)": -31.8, "CCSD(T)": -31.9}, "spread_across_methods_in_powers_of_ten": 3.5, "in_ωB97M-V": {"set_by": "the products' parting", "ΔH_kJ_per_mol": 561, "log10_of_the_prefactor_of_exp(−ΔH/RT)_per_s": 19.4}}, "400 °C": {"log10_of_the_rate_per_s": {"ωB97M-V": -24.1, "PBE0-D3(BJ)": -22.0, "r²SCAN-D4": -21.3, "ωB97M(2)": -24.2, "CCSD(T)": -24.3}, "spread_across_methods_in_powers_of_ten": 3.0, "in_ωB97M-V": {"set_by": "the products' parting", "ΔH_kJ_per_mol": 560, "log10_of_the_prefactor_of_exp(−ΔH/RT)_per_s": 19.3}}}, "species": [{"species": "BMe(OMe)2", "name": "dimethoxy(methyl)borane", "formula": "C3H9BO2", "spin": "singlet", "starts_relaxed": {"by the learned potential": 32, "by DFT, until clearly higher": 1}, "in_PBE0-D3(BJ)": {"bonds_to_the_centre": [{"ligand": "Me", "count": 1, "distances_Å": {"B–C": 1.57}, "bond_order": 0.99, "relaxed_force_constant_N_per_m": 377, "ligand's_intrinsic_charge_e": -0.16}, {"ligand": "OMe", "count": 2, "distances_Å": {"B–O": 1.36}, "bond_order": 1.13, "relaxed_force_constant_N_per_m": 622, "ligand's_intrinsic_charge_e": -0.21}], "angles_degrees": {"C–B–O": [119, 124], "O–B–O": [117]}, "centre's_charge_e": {"intrinsic": 0.58, "Bader": 2.24}, "dipole_moment_D": 1.39, "highest_filled_level_eV": -8.13, "orbital_gap_eV": 7.94, "zero_point_energy_kJ_per_mol": 333.3, "entropy_at_298_K_J_per_mol_K": 369, "strongest_harmonic_infrared_bands_[cm⁻¹,km/mol]": [[1376, 465], [1388, 290], [1517, 154], [3042, 54], [3136, 58]], "atoms_Å": "B 0.000 0.000 0.000; C 1.322 -0.485 -0.693; H 2.086 -0.739 0.041; H 1.730 0.282 -1.358; H 1.144 -1.365 -1.318; C -1.231 0.464 2.017; O -0.057 0.034 1.358; H -1.046 0.408 3.089; H -2.082 -0.174 1.766; H -1.483 1.492 1.749; C -1.151 0.395 -2.093; O -1.115 0.394 -0.686; H -0.968 -0.603 -2.500; H -2.143 0.721 -2.402; H -0.411 1.082 -2.512"}}, {"species": "BMe(OMe)", "name": "methoxo(methyl)boron", "formula": "C2H6BO", "spin": "doublet", "⟨S²⟩_in_ωB97M-V": 0.752, "starts_relaxed": {"by the learned potential": 24, "by DFT, until clearly higher": 1}, "in_PBE0-D3(BJ)": {"bonds_to_the_centre": [{"ligand": "Me", "count": 1, "distances_Å": {"B–C": 1.557}, "bond_order": 1.06, "relaxed_force_constant_N_per_m": 370, "ligand's_intrinsic_charge_e": -0.13}, {"ligand": "OMe", "count": 1, "distances_Å": {"B–O": 1.331}, "bond_order": 1.32, "relaxed_force_constant_N_per_m": 694, "ligand's_intrinsic_charge_e": -0.15}], "angles_degrees": {"C–B–O": [124]}, "centre's_charge_e": {"intrinsic": 0.28, "Bader": 1.47}, "centre's_intrinsic_spin_population": 0.89, "dipole_moment_D": 0.93, "highest_filled_level_eV": -5.1, "orbital_gap_eV": 4.15, "zero_point_energy_kJ_per_mol": 213.6, "entropy_at_298_K_J_per_mol_K": 315, "strongest_harmonic_infrared_bands_[cm⁻¹,km/mol]": [[994, 54], [1397, 281], [1519, 125], [3047, 54], [3136, 34]], "atoms_Å": "B 0.000 0.000 0.000; C 0.497 -0.539 -1.373; H 0.107 -1.538 -1.594; H 1.590 -0.575 -1.391; H 0.204 0.142 -2.176; C -1.250 -0.171 2.065; O -0.804 -0.676 0.818; H -0.922 -0.850 2.853; H -0.851 0.828 2.248; H -2.340 -0.137 2.056"}}, {"species": "OMe", "name": "methoxyl radical", "formula": "CH3O", "smiles": "C[O]", "spin": "doublet", "⟨S²⟩_in_ωB97M-V": 0.754}], "run_times": ["search over shapes, conformers and spins, with the learned potential OrbMol-v2, 3 runs (5 to 15 atoms): 16 to 53 s each on 4 vCPUs (AMD EPYC).", "PBE0-D3(BJ) relaxations and vibrations, in the DFT code, 3 runs (5 to 15 atoms): 26 to 90 s each on 4 vCPUs (AMD EPYC).", "single points in four functionals, with PBE0's charges and bond orders, in the DFT code, 3 runs (5 to 15 atoms): 17 to 84 s each on 4 vCPUs (AMD EPYC).", "CCSD(T) in a triple-zeta basis, and MP2 in a quadruple-zeta one, in the DFT code (15 atoms): 57 s on 16 vCPUs (AMD EPYC).", "CCSD(T) in a triple-zeta basis, and MP2 in a quadruple-zeta one, in the DFT code (10 atoms): 95 s on 8 vCPUs (AMD EPYC).", "CCSD(T) in a triple-zeta basis, and MP2 in a quadruple-zeta one, in the DFT code (5 atoms): 16 s on 4 vCPUs (AMD EPYC).", "PBE0-D3(BJ) single points of the two unrelaxed fragments, in the DFT code (10 atoms): 7 s on 4 vCPUs (AMD EPYC)."]}